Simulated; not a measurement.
{"formula": "NdAg2Si2", "space_group": "I4/mmm", "property": "phonon-limited electrical resistivity", "method": {"name": "Harmonic phonons and their coupling to the electrons by linear response in r²SCAN, without spin–orbit coupling, and then the Boltzmann equation, whose result our own script scales to the converged plasma energy", "program": "our DFT code", "known_error": "In our tests it gave 0.35 to 1.6 times the measured resistivities of 37 compounds, and typically 0.85 times, but no crystal in those tests has 4f moments."}, "notes": ["The mesh of phonons stands for a supercell 12 Å wide. The electrons' smearing of 0.4 eV, with which the phonons were calculated, can hide a weak charge-density wave. For the sums over the Fermi surface, the phonons and their coupling were interpolated onto a much denser mesh.", "The resistivity that is given without an axis is the inverse of the conductivity's mean over directions, the mean free path is a mean too, and the plasma energy a root mean square.", "The 4f moments of Nd, which would scatter the carriers too, are left out.", "In our tests on 20 superconductors, λ in r²SCAN was typically 1.5 times the value inferred from experiment.", "The remaining notes are on the crystal's structure and ground state.", "Nd is calculated as trivalent, with its 4f electrons held in the core, so their moment and levels are left out. Its PAW file is pslibrary's, regenerated with an added f projector that was set by agreement with VASP."], "caution": "Some of these results are doubtful; see the notes after them.", "values": {"resistivity_300K_microohm_cm": 13, "resistivity_by_axis_300K_microohm_cm": {"a": 12, "c": 14}, "resistivity_rise_300K_percent_per_K": 0.37, "resistivity_77K_microohm_cm": 1.9, "resistivity_of_8nm_wire_along_best_of_three_axes_300K_microohm_cm": 38, "current_weighted_mean_free_path_300K_nm": 17, "drude_lifetime_300K_fs": 19, "electronic_thermal_conductivity_by_wiedemann_franz_300K_W_per_m_K": 57, "plasma_energy_eV": 4.4, "plasma_energy_by_axis_eV": {"a": 4.5, "c": 4.1}, "root_mean_square_fermi_speed_1e6_m_per_s": 0.82, "states_of_both_spins_at_fermi_level_per_eV_per_atom": 0.21, "electron_phonon_coupling_lambda": 0.22, "transport_electron_phonon_coupling": 0.22, "phonon_energy_below_which_half_of_the_transport_coupling_lies_meV": 14, "phonon_energy_below_which_half_of_the_resistivity_at_77K_lies_meV": 13}, "structure": {"cell": {"a": 4.233, "c": 10.663}, "sites": [["Nd", "2a", 0, 0, 0], ["Ag", "4d", 0, 0.5, 0.25], ["Si", "4e", 0, 0, 0.391]], "relaxed_in": "r²SCAN", "starting_structure": "a measured one from the Crystallography Open Database"}, "ground_state": {"method": "r²SCAN", "program": "our DFT code", "energy_above_hull_meV_per_atom": 0, "magnetic_order_without_4f_moments": "none"}, "notes_on_the_results": {"notes": ["In μΩ cm, the resistivity is 1207 times the transport coupling, λ_tr, over the square of the plasma energy in eV, times 0.94 for how fully 300 K excites the phonons, and times 0.99 for the rest: the current favours the states that scatter least, and the bands change within kT of the Fermi level. The rise with temperature and the value at 77 K are by Ziman's formula, which at 77 K lay 10 to 80% above the full Boltzmann equation in our tests.", "The wire is a square one along a, the best of three directions at right angles, whose walls scatter every electron diffusely. Wires in other directions may differ: in our two tests on cubic metals, they gave up to 7% more in NiAl, and about twice as much in ReO₃.", "The mean free path isn't scaled to the converged plasma energy, and its convergence with the mesh for the Fermi surface wasn't checked. With an eighth of the points on the mesh for the Fermi surface, the resistivity comes out within 1%, and the wire's differs by under 1%. The full mesh's density of states is within 3% of the converged one. The phonons' own mesh wasn't refined. At q = (0.5, 0, 0.5) in the reciprocal axes of the cell that is given, where a distortion would double the primitive cell, the phonons are merely interpolated, so an instability there could be missed."]}, "run_times": {"this_property": ["Our DFT code, r²SCAN single point, 2 runs (5 atoms): 7 s (128 k-points) and 17 s (864 k-points) on 4 vCPUs (AMD EPYC).", "Our DFT code, r²SCAN relaxation (5 atoms, 400 k-points, 5 steps): 16 s on 4 vCPUs (AMD EPYC).", "Our DFT code, r²SCAN DFPT electron–phonon coupling with its ground state, Boltzmann resistivity and Eliashberg equations (5 atoms, 432 k-points, 16-point q-mesh, 8,192-point fine k- and q-mesh): 56 min on 16 vCPUs (Intel Xeon).", "Together these used 15 vCPU-hours."]}}